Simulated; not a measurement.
{"series": "On the (111) face of a bixbyite oxide, a metal atom takes 2 dmae", "what_changes": "the compound", "about": "These values are gathered from the members' own records, and the series may have further members that aren't given here. A pair of members is compared in the methods that have both. The methods disagree on it if two put it in opposite orders, each by more than any stated margin, and it's otherwise too close to tell if one is within that margin. Signs are counted likewise. A percentage is null where the mean size is within the margin. Agreement between methods doesn't show that they're right.", "quantities": [{"quantity": "the energy to take up the last ligand from its acid, in eV", "methods_and_checks": ["A model of a step in thermal atomic layer etching. Materials and reagents are varied systematically, so this pair needn't be a known or workable etch. Each value is the energy of its equation's right side less the left, so a large positive one is a very unfavourable step. What isn't in square brackets is a gas. Each gas is the one written molecule, though some would condense or form dimers, as those of Al and Ga do strongly. Plane-wave PAW DFT, with no zero-point terms. Learned potentials proposed the structures, r²SCAN+rVV10 converged them, and any other method is a single point on those. RPBE has no dispersion term, so can put a state that dispersion binds, as it does a large adsorbed molecule, far too high. This sort missed our check against whether acetylacetone etches oxide powders continuously, a little or not at all, which tests only an order. Over 9 cases, the energy of an atom's whole removal from one flat face in r²SCAN+rVV10 put 7 of 20 like pairs (35%) in the measured order, where the mark was 75% and chance gives 50%. So these energies alone don't tell which oxides an acid etches. No other acid was tested. Split afterwards, 4 of 6 pairs of one valence were right, but only 3 of the other 14. The likely reason is that these energies lack the entropy of the gas that is used up, and so favour a metal that takes more ligands. With two or more ligands on the atom, one search alone can miss a far lower form. "], "members": [{"member": "In₂O₃", "note": "[In with 1 dmae, 1 H] + Hdmae → [In with 2 dmae, 2 H]. With 2 dmae, 1 of the surface's own O has changed site. That state's energy includes this, on which the methods can differ much. dmae is 2-dimethylaminoethoxide. By a learned potential, the surface with 2 dmae on its In atom and 2 H on its O atoms is metastable by about 1.2 eV. Its own record lists a doubt.", "r²SCAN+rVV10": -1.51, "HSE06-D3(BJ)": -1.39, "rev-vdW-DF2": -1.03, "RPBE": 0.57}, {"member": "Y₂O₃", "note": "[Y with 1 dmae, 1 H] + Hdmae → [Y with 2 dmae, 2 H]. With 1 dmae, 1 of the surface's own O has changed site. That state's energy includes this, on which the methods can differ much. With 2 dmae, 2 of the surface's own O have changed site. That state's energy includes this, on which the methods can differ much. dmae is 2-dimethylaminoethoxide. By a learned potential, the surface with 2 dmae on its Y atom and 2 H on its O atoms is metastable by about 1.0 eV.", "r²SCAN+rVV10": -2.14, "HSE06-D3(BJ)": -2.16, "rev-vdW-DF2": -1.89, "RPBE": -0.69, "ωB97M-V": -2.2}], "agreement": {"margin": 0.03, "all methods but RPBE": {"on_each_member's_sign": {"agree": 2, "disagree": 0}, "on_each_pair's_order": {"agree": 1, "disagree": 0}}, "all methods": {"on_each_member's_sign": {"agree": 1, "disagree": 1}, "on_each_pair's_order": {"agree": 1, "disagree": 0}}, "HSE06-D3(BJ) against r²SCAN+rVV10": {"on_each_member's_sign": {"agree": 2, "disagree": 0}, "on_each_pair's_order": {"agree": 1, "disagree": 0}, "mean_difference": 0.05, "mean_absolute_difference_as_percent_of_the_mean_size": 3.8, "mean_absolute_difference_in_changes_between_members_as_percent_of_their_mean_size": 22.2}, "rev-vdW-DF2 against r²SCAN+rVV10": {"on_each_member's_sign": {"agree": 2, "disagree": 0}, "on_each_pair's_order": {"agree": 1, "disagree": 0}, "mean_difference": 0.365, "mean_absolute_difference_as_percent_of_the_mean_size": 20.0, "mean_absolute_difference_in_changes_between_members_as_percent_of_their_mean_size": 36.5}, "RPBE against r²SCAN+rVV10": {"on_each_member's_sign": {"agree": 1, "disagree": 1}, "on_each_pair's_order": {"agree": 1, "disagree": 0}, "mean_difference": 1.77, "mean_absolute_difference_as_percent_of_the_mean_size": 96.7, "mean_absolute_difference_in_changes_between_members_as_percent_of_their_mean_size": 100.0}}}]}